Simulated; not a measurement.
{"subject": "Segregation of Ru to the coincidence interface of Cu(111) with N-terminated WC-type TaN(0001)", "series": ["Guests at the coincidence interface of Cu(111) with N-terminated WC-type TaN(0001), in which the guest changes", "Ru at the interfaces of Cu (fcc), in which the other material or the faces that meet changes"], "method": "Plane-wave PAW r²SCAN, at a cutoff of 510 eV, with no spin–orbit coupling, zero-point energy or entropy. The periodic cell has 147 sites and one guest for every 0.66 nm² of the interface, 8.8 Å from its images. Its size is fixed, and its second interface, whose atoms are held, is 14.0 Å away across the Cu. The learned potential PET-MAD proposed forms at the interface from 19 starts. r²SCAN relaxed 4 of those forms, mostly the likeliest to be lowest. The perfect crystal, in a cell of 108 sites, was searched likewise. The starts had the guest both on sites and in holes, and an atom that it replaces goes to the perfect crystal. A guest beside a vacancy wasn't tried, and a large one may lie lower there. Nor was it tried on the sites of the TaN or inside that, where it may lie lower. Relaxations ran to 0.015 eV/Å, looser than the program's default, on 6 k-points with a Gaussian smearing of 0.25 eV. Each energy is a single point on 35 k-points, at a smearing of 0.15 eV, with a search for lower electronic states, extrapolated to no smearing. In those the program solves a few k-points and interpolates to the rest, which isn't its default, and the search's trials take a coarser mesh. The other cells' meshes are about as dense. The other methods are such single points on r²SCAN's lowest structures, scaled to their own volume of Cu: PBEsol (480 eV, lengths × 0.9964) and RPBE (480 eV, lengths × 1.0269). Neighbours are an element's atoms up to 1.25 times as far as its nearest. A segregation energy is a form's energy less that of the guest's lowest form in the perfect crystal, so a negative one means that the interface binds it. Whether the guest would dissolve or precipitate isn't tested.", "known_errors": "In our tests on 6 cases at interfaces, twice the area moved the lowest segregation energy by 0.04 eV on average (8% of the mean size, and at most 0.11 eV), and the change in the work of separation by 0.07 eV on average (8% of the mean size, and at most 0.18 eV). Harder searches on other potentials found a form over 0.05 eV lower, in the bulk or at the interface, in none of 20 random cases, and on the faces in 4 of 20. None of those tests had a compound wire or SiO2. ", "lab_check": "Too few measurements could be compared to pass or fail our segregation energies at interfaces. Against the only one, a loosely measured enthalpy at Al's interface with Al₂O₃, r²SCAN bound the guest too weakly, by 57% of the measured size.", "clean_interface": {"method": "r²SCAN", "surface_cells_of_wire_and_partner": [4, 3], "angle_between_their_shortest_lattice_vectors_deg": 30.0, "wire_strain_percent": 0, "partner_principal_strains_percent": [-0.6, -0.6], "wire_thickness_A": 14.0, "partner_thickness_A": 9.9, "wire_atoms_in_a_full_layer": 12, "wire_atoms_added_at_the_interface": 0, "wires_outer_layers": [{"atoms": 12, "spacing_from_the_partners_first_layer_A": 1.65}], "pairs_across_the_interface": {"Cu-N": {"shortest_A": 1.88, "within_2.44_A": {"pairs_per_nm2": 31.6, "mean_A": 2.1}}, "Cu-Ta": {"shortest_A": 2.92, "within_3.62_A": {"pairs_per_nm2": 40.6, "mean_A": 3.34}}}, "work_of_parting_one_layer_within_the_wire_J_m2": 3.32, "found_by": "learned potentials' searches over translations and the number of the wire's atoms, with the lowest forms relaxed in r²SCAN. The orientation and termination were chosen, and the interface was kept sharp."}, "in_the_perfect_crystal": [{"form": "in place of Cu", "r²SCAN": {"site_without_the_guest": {"neighbours": "12 Cu at a mean 2.53 Å", "Voronoi_volume_A3": 11.4}, "guest_to_neighbours_A": {"Cu": [2.55, 2.55, 2.56, 2.56, 2.56, 2.56, 2.56, 2.56, 2.56, 2.56, 2.56, 2.56]}, "guest_Voronoi_volume_A3": 11.8, "largest_move_of_the_host_A": 0.03, "guest_Bader_charge_e": -0.25, "guest_Hirshfeld_moment_muB": 0.0}, "PBEsol": {"guest_Hirshfeld_moment_muB": 0.0}, "RPBE": {"guest_Hirshfeld_moment_muB": 0.0}}], "at_the_interface": [{"form": "in place of Cu, 0.8 Å from the plane", "such_places_per_nm2": 13.55, "r²SCAN": {"site_without_the_guest": {"neighbours": "2 N at a mean 2.13 Å, 9 Cu at a mean 2.54 Å and 3 Ta at a mean 3.39 Å", "Voronoi_volume_A3": 10.9}, "guest_to_neighbours_A": {"N": [2.05, 2.05], "Cu": [2.5, 2.58, 2.59, 2.59, 2.59, 2.6, 2.63, 2.66, 2.68]}, "guest_Voronoi_volume_A3": 11.0, "largest_move_of_the_host_A": 0.08, "guest_Bader_charge_e": 0.32, "guest_Hirshfeld_moment_muB": 0.0, "segregation_energy_eV": -0.24}, "PBEsol": {"guest_Hirshfeld_moment_muB": 0.0}, "RPBE": {"guest_Hirshfeld_moment_muB": 0.0}}, {"form": "in place of Cu, 2.8 Å from the plane (the roomiest site)", "such_places_per_nm2": 4.52, "r²SCAN": {"site_without_the_guest": {"neighbours": "12 Cu at a mean 2.54 Å", "Voronoi_volume_A3": 11.5}, "guest_to_neighbours_A": {"Cu": [2.54, 2.55, 2.55, 2.56, 2.56, 2.56, 2.58, 2.58, 2.58, 2.58, 2.58, 2.58]}, "guest_Voronoi_volume_A3": 11.9, "largest_move_of_the_host_A": 0.04, "guest_Bader_charge_e": -0.23, "guest_Hirshfeld_moment_muB": 0.0, "segregation_energy_eV": 0.05}}, {"form": "in place of Cu, 2.9 Å from the plane", "such_places_per_nm2": 13.55, "r²SCAN": {"site_without_the_guest": {"neighbours": "12 Cu at a mean 2.53 Å", "Voronoi_volume_A3": 11.4}, "guest_to_neighbours_A": {"Cu": [2.47, 2.52, 2.52, 2.53, 2.54, 2.54, 2.54, 2.57, 2.58, 2.58, 2.6, 2.64]}, "guest_Voronoi_volume_A3": 11.7, "largest_move_of_the_host_A": 0.05, "guest_Bader_charge_e": -0.24, "guest_Hirshfeld_moment_muB": 0.0, "segregation_energy_eV": 0.14}}, {"form": "in place of Cu, 1.0 Å from the plane (the tightest site)", "such_places_per_nm2": 4.52, "r²SCAN": {"site_without_the_guest": {"neighbours": "1 N at a mean 1.88 Å and 9 Cu at a mean 2.50 Å", "Voronoi_volume_A3": 10.5}, "guest_to_neighbours_A": {"N": [1.87], "Cu": [2.49, 2.49, 2.49, 2.54, 2.54, 2.54, 2.61, 2.61, 2.61]}, "guest_Voronoi_volume_A3": 11.0, "largest_move_of_the_host_A": 0.08, "guest_Bader_charge_e": 0.12, "guest_Hirshfeld_moment_muB": 0.61, "segregation_energy_eV": 0.52}}], "lowest_form": {"segregation_energy_eV": {"r²SCAN": -0.24, "PBEsol": -0.31, "RPBE": -0.26}, "agreement": "The methods agree on the sign. In r²SCAN, PBEsol and RPBE the interface binds the guest. They span 0.07 eV, or 23% of the largest."}, "cohesion": {"method": "The cell is parted between its two materials by 13 Å of vacuum, with a dipole correction, and relaxed. The change in the work of separation is the guest's energy on the faces less that in its lowest form at the interface (Rice and Wang's measure), so a positive one strengthens it and a negative one embrittles it. This is ideal brittle parting, with no plasticity, and it matters only as far as the guest gathers there. r²SCAN relaxed 3 of the potential's forms on the faces. The two materials stay joined at the cell's second interface.", "lab_check": "This sort missed its lab check, of the sign of a guest's effect on adhesion. With the guest in the lowest form that counted on either face, r²SCAN (in some cases r²SCAN+rVV10) had the right sign in 12 of 13 cases where it lowers a measured adhesion, and in 6 of 11 where it raises one (3 of 11 before we found values on oxides' faces unsound, and stopped counting them). With the guest kept on the wire's face those were 9 of 13 and 9 of 11. Most of the measurements are loose, and a bare face can be far more reactive than a real one.", "doubts": ["Some of these results are doubtful; see the notes after them."], "with_the_guest_on_the_face_of_the_wire": {"form": "in place of Cu, 2.0 Å beneath the outermost plane of the face of Cu", "r²SCAN": {"site_without_the_guest": {"neighbours": "12 Cu at a mean 2.52 Å", "Voronoi_volume_A3": 11.3}, "guest_to_neighbours_A": {"Cu": [2.52, 2.52, 2.52, 2.56, 2.56, 2.56, 2.56, 2.56, 2.56, 2.58, 2.58, 2.58]}, "guest_Voronoi_volume_A3": 11.8, "largest_move_of_the_host_A": 0.06, "guest_Bader_charge_e": -0.22, "guest_Hirshfeld_moment_muB": 0.0, "change_in_work_function_eV": 0.0, "segregation_energy_eV": 0.15}, "PBEsol": {"guest_Hirshfeld_moment_muB": 0.0}, "RPBE": {"guest_Hirshfeld_moment_muB": 0.0}, "change_in_work_of_separation_eV_per_guest": {"r²SCAN": 0.4, "PBEsol": 0.47, "RPBE": 0.4}, "at_this_coverage": {"r²SCAN": {"J_m2": 0.1, "percent_of_the_clean_work": 4.1}}, "agreement": "The methods agree on the sign. In r²SCAN, PBEsol and RPBE it raises the work of this parting, which isn't the easiest. They span 0.07 eV, or 15% of the largest."}, "with_the_guest_on_the_face_of_the_other_material": {"form": "added, 1.0 Å beyond the outermost plane of the face of TaN", "r²SCAN": {"guest_to_neighbours_A": {"N": [1.96, 1.96, 1.96]}, "largest_move_of_the_host_A": 0.09, "guest_Bader_charge_e": 0.94, "guest_Hirshfeld_moment_muB": 1.43, "change_in_work_function_eV": -1.31, "segregation_energy_eV": -0.24}, "PBEsol": {"guest_Hirshfeld_moment_muB": 0.0}, "RPBE": {"guest_Hirshfeld_moment_muB": 1.14}, "change_in_work_of_separation_eV_per_guest": {"r²SCAN": 0.0, "PBEsol": 0.06, "RPBE": 0.3}, "at_this_coverage": {"r²SCAN": {"J_m2": 0.0, "percent_of_the_clean_work": 0.0}}, "agreement": "In PBEsol and RPBE it raises the work of separation of the interface. In r²SCAN the value is within 0.05 eV of zero. They span 0.30 eV, or 100% of the largest."}, "notes_on_the_results": {"doubts": ["So its faces are metastable, and the value of a guest that disturbs them is unsure by up to about 1.1 eV."]}}, "structure": {"about": "The lowest form at the interface, relaxed in r²SCAN, in Å, from the guest outwards. The interface is normal to z.", "cell": [[7.585, 4.379, 0.0], [-7.585, 4.379, 0.0], [0.0, 0.0, 23.935]], "atoms": "Ru 0.00 0.00 0.00; N 1.20 0.77 1.47; N -1.27 -0.66 1.47; Cu 1.24 -2.14 -0.31; Cu -1.36 -2.19 -0.13; Cu 2.58 0.09 -0.15; Cu -1.28 2.23 -0.31; Cu -2.59 0.10 -0.13; Cu 1.22 2.29 -0.16; Cu -0.03 -1.39 -2.23; Cu 1.26 0.80 -2.20; Cu -1.27 0.77 -2.23; Ta 0.39 -0.67 2.74; N 1.24 -2.14 1.58; N -1.30 2.27 1.56; Ta 0.39 2.26 2.72; Ta -2.15 0.80 2.72; Cu 2.52 -1.38 -2.25; Cu -2.53 -1.37 -2.24; Cu -0.02 3.00 -2.25; Ta 2.91 0.80 2.72; Ta -2.15 -2.13 2.72; N -1.30 -3.57 1.45; N 3.75 -0.66 1.44; N -3.82 0.79 1.45; Cu 3.71 -2.14 -0.12; Cu 0.00 -4.29 -0.12; Cu -3.82 -2.12 -0.32; Cu -1.28 -3.60 -2.19; Cu 1.25 -3.61 -2.24; N -1.31 -0.66 4.21; N 1.23 0.80 4.21; Cu -3.82 0.80 -2.19; Cu 3.79 0.79 -2.25; Ta 0.37 -3.59 2.71; Ta 2.92 -2.12 2.71; Cu 1.24 -0.66 -4.29; Cu -1.28 -0.66 -4.30; Cu -0.02 1.52 -4.29; N -3.83 -2.13 1.56; N 1.23 -2.12 4.21; N -1.30 2.26 4.21; Cu -5.07 0.04 -0.12; Cu 5.07 -0.01 -0.11; Cu -0.02 -2.86 -4.28; Cu 2.51 1.52 -4.30; Cu -2.55 1.52 -4.28; Ta -4.68 -0.66 2.71; Cu 5.02 -1.40 -2.24; N -1.30 -3.58 4.20; N 3.75 -0.66 4.20; Ta 0.38 -0.66 5.63; Cu 2.51 -2.85 -4.29; Cu -5.08 -1.39 -2.26; N -3.83 0.80 4.20; Cu -2.54 -2.85 -4.29; Cu 3.77 -0.66 -4.31; Cu -3.81 -0.66 -4.29; N -3.83 -2.12 4.21; Ta -2.14 0.80 5.63; Ta 0.38 2.26 5.63; Ta 5.43 -0.65 2.71; Cu -0.02 0.07 -6.35; Ta -2.14 -2.12 5.63; Ta 2.91 0.80 5.63; N -6.35 -0.68 1.44; Ta 0.38 -3.58 5.62; Ta 2.91 -2.12 5.62; Cu 1.24 -2.13 -6.36; Cu -1.29 -2.12 -6.35; Cu 2.50 0.06 -6.36; Cu -2.55 0.07 -6.35; Cu 1.24 2.26 -6.36; Cu -1.29 2.26 -6.35; N -1.30 -0.66 7.05; N 1.23 0.80 7.05; Ta -4.67 -0.66 5.62; N 1.23 -2.12 7.04; N -1.30 2.26 7.04; Cu 6.30 -0.66 -4.29; N -6.36 -0.66 4.20; Cu -0.03 -4.31 -6.35; Cu 3.77 -2.12 -6.35; Cu -6.34 -0.67 -4.31; Cu -3.81 -2.12 -6.36; Ta 5.44 -0.66 5.62; N -1.30 -3.58 7.04; N 3.75 -0.66 7.04; N -3.83 0.80 7.04; Cu 5.03 0.07 -6.35; Cu -5.08 0.07 -6.35; N -3.83 -2.12 7.04; Cu 1.23 0.80 -8.40; Cu -0.03 -1.39 -8.42; Cu -1.30 0.79 -8.42; Ta 0.38 -0.66 8.53; Ta -2.15 0.79 8.53; Ta 0.39 2.26 8.53; Cu 2.50 -1.39 -8.42; Cu -2.55 -1.39 -8.42; Cu -0.02 2.99 -8.42; Ta -2.14 -2.12 8.53; Ta 2.91 0.79 8.53; Cu -1.30 -3.58 -8.40; Cu 1.23 -3.59 -8.42; Cu 3.76 0.79 -8.42; Cu -3.82 0.79 -8.40; Ta 0.38 -3.59 8.53; Ta 2.92 -2.12 8.53; N -6.36 -0.66 7.04; Ta -4.67 -0.66 8.53; N -1.30 -0.66 9.79; Cu 5.02 -1.39 -8.42; N 1.23 0.80 9.80; Cu -5.09 -1.39 -8.42; N 1.23 -2.12 9.68; N -1.30 2.26 9.68; Ta 5.44 -0.66 8.53; N 3.76 -0.66 9.79; N -1.30 -3.58 9.80; N -3.83 0.80 9.80; Cu 1.24 -0.65 -10.46; Cu -0.03 1.50 -10.46; N -3.83 -2.12 9.68; Cu -1.30 -0.66 -10.53; Cu -0.06 -2.85 -10.46; Cu 2.47 1.53 -10.46; Cu -2.58 1.53 -10.46; Cu 2.50 -2.87 -10.46; Cu -2.56 -2.87 -10.46; Cu -3.81 -0.65 -10.46; Cu 3.76 -0.66 -10.53; Cu -0.01 0.02 11.35; Cu -1.36 -2.12 11.35; Cu 2.52 0.11 11.35; Cu -2.54 0.11 11.35; Cu 1.17 2.26 11.35; N -6.36 -0.66 9.79; Cu 1.23 -2.12 11.56; Cu -1.30 2.26 11.56; Cu 3.70 -2.12 11.35; Cu -0.01 -4.27 11.35; Cu 6.30 -0.65 -10.46; Cu -6.36 -0.66 -10.53; Cu -3.83 -2.12 11.56; Cu 5.05 0.02 11.35; Cu -5.07 0.02 11.35"}, "run_times": ["relaxations with the learned potential PET-MAD, which propose the guest's sites, 3 runs (108 to 147 atoms): 105 to 266 s each on 16 vCPUs (AMD EPYC).", "r²SCAN relaxation, 5 runs (108 to 147 atoms): 95 to 549 s each on 8 vCPUs (AMD EPYC, Intel Xeon).", "r²SCAN relaxation, in which at least one calculation stopped for want of memory, 2 runs: 234 to 716 s each on 8 vCPUs (AMD EPYC, Intel Xeon).", "r²SCAN relaxation, 6 runs (109 to 147 atoms): 289 to 1,193 s each on 16 vCPUs (AMD EPYC).", "r²SCAN single point, with a search for lower electronic states, in the DFT code, 9 runs (108 to 148 atoms): 36 to 201 s each on one H200.", "r²SCAN single point, with a search for lower electronic states, in the DFT code (108 atoms): 1,008 s on 16 vCPUs (AMD EPYC).", "PBEsol stresses of the perfect crystal, for its lattice, in the DFT code (1 atoms): 4 s on 16 vCPUs (AMD EPYC).", "PBEsol single point, with a search for lower electronic states, in the DFT code, 7 runs (108 to 148 atoms): 22 to 69 s each on one H200.", "RPBE stresses of the perfect crystal, for its lattice, in the DFT code (1 atoms): 5 s on 16 vCPUs (AMD EPYC).", "RPBE single point, with a search for lower electronic states, in the DFT code, 5 runs (108 to 148 atoms): 26 to 109 s each on one H200.", "RPBE single point, with a search for lower electronic states, in the DFT code (108 atoms): 30 s on one H100.", "PBEsol single point, with a search for lower electronic states, in the DFT code (147 atoms): 743 s on 16 vCPUs (Intel Xeon).", "RPBE single point, with a search for lower electronic states, in the DFT code, 2 runs (147 atoms): 886 to 1,521 s each on 16 vCPUs (AMD EPYC).", "r²SCAN relaxation, 4 runs (147 to 148 atoms): 21 to 54 s each on one H200.", "r²SCAN single point, with a search for lower electronic states, in the DFT code (147 atoms): 184 s on one H100."]}